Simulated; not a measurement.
{"formula": "Zn4(C2O4)(PO4)2·2H2O", "space_group": "P2_1/c", "property": "effective masses", "method": {"name": "r²SCAN+rVV10 without spin–orbit coupling or phonons, as the bare bands' conductivity masses, averaged over each edge's carriers at 300 K", "program": "The DFT code and BoltzTraP2 26.3.1"}, "notes": ["A carrier's mass is the harmonic mean over directions.", "The distance to the next band is the least at one k-point, among the states within 0.1 eV of the edge.", "Values are capped at 50 mₑ. A heavier mass is only rough, and the interpolation's noise can make it far too light.", "Coordinates of k are in the reciprocal axes of the conventional cell.", "The remaining notes are on the crystal's structure and ground state.", "The gap in r²SCAN+rVV10 is typically 20 to 30% too narrow, by our tests."], "caution": "Some of these results are doubtful; see the notes after them.", "structure": {"cell": {"a": 7.792, "b": 4.762, "c": 15.252, "beta": 114.76}, "sites": [["Zn", "4e", 0.0732, 0.0201, 0.368], ["Zn", "4e", 0.3944, 0.5259, 0.3047], ["H", "4e", 0.133, 0.7406, 0.526], ["H", "4e", 0.2883, 0.5243, 0.0396], ["C", "4e", 0.4337, 0.1252, 0.9931], ["P", "4e", 0.1911, 0.5255, 0.6945], ["O", "4e", 0.0366, 0.6398, 0.6003], ["O", "4e", 0.1573, 0.6597, 0.7789], ["O", "4e", 0.1887, 0.2026, 0.6951], ["O", "4e", 0.2068, 0.6668, 0.9946], ["O", "4e", 0.3371, 0.2043, 0.9077], ["O", "4e", 0.3865, 0.644, 0.71], ["O", "4e", 0.4331, 0.2333, 0.0679]], "relaxed_in": "r²SCAN+rVV10", "starting_structure": "a measured one from the Crystallography Open Database"}, "values": {"electron_mass_mₑ": 9.4, "electron_masses_by_direction_mₑ": {"along b": 3.2, "at 2° from a": "over 50", "at 2° from the normal to the ab plane": "over 50"}, "electron_density_of_states_mass_mₑ": 14, "effective_density_of_conduction_states_at_300_K_per_cm3": 1.3e+21, "conduction_bottom_at": "zone-boundary point k = (0.5, 0.5, −0.5)", "distance_to_the_next_conduction_band_eV": 0.0, "hole_mass_mₑ": 4.4, "hole_masses_by_direction_mₑ": {"along a": 2.3, "normal to the ab plane": 6.3, "along b": 12}, "hole_density_of_states_mass_mₑ": 5.0, "effective_density_of_valence_states_at_300_K_per_cm3": 2.8e+20, "valence_top_at": "Γ", "distance_to_the_next_valence_band_eV": 0.0}, "ground_state": {"method": "r²SCAN+rVV10", "program": "dft", "energy_above_hull_meV_per_atom": 24, "magnetic_order": "none"}, "notes_on_the_results": {"notes": ["Electrons, whose edge lies at the zone-boundary point k = (0.5, 0.5, −0.5): 3.19 mₑ along b, 170 at 2° from a and 1200 at 2° from the normal to the ab plane, with a harmonic mean of 9.37. Their density-of-states mass, with all bands and valleys, is 13.8 mₑ. Two bands meet at the edge, to within 5 meV."], "on_the_method": {"known_error": "We have no test on bands as narrow as its electrons' and holes', whose masses depend strongly on the functional, and whose real carriers often hop as small polarons."}}, "run_times": {"this_property": ["r²SCAN+rVV10 single point with band energies, 6 runs (52 atoms, 24 k-points): from 10 s (bands at 1 k-point) to 80 s (bands at 320 k-points) on 16 vCPUs (AMD EPYC), summing to 4.3 min.", "BoltzTraP2, band interpolation and Boltzmann transport (52 atoms, 10 bands, 394 irreducible k-points): 8 s on 4 vCPUs (AMD EPYC).", "Together these used 69 vCPU-minutes."]}}